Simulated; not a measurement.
{"formula": "Pb2O3", "space_group": "P2_1/c", "property": "relaxed structure and ground state", "method": {"name": "BEEF-vdW", "program": "VASP 6.6.1", "in_general": "The crystal is relaxed with density functional theory in VASP, a plane-wave PAW code, using BEEF-vdW, a nonlocal van der Waals functional that was trained on molecules, solids and surfaces, with spin. DFT starts from a learned potential's guess (PET-MAD or PET-OMat) where that lies near the starting structure, and from the starting structure too where the guess goes far. A few collinear magnetic orders are tried wherever a moment survives, and the relaxation keeps the starting symmetry unless such an order lowers it. All this is at 0 K, for perfectly ordered crystals, without zero-point energy, spin–orbit coupling or a Hubbard U. VASP gives the energies, forces and stresses, and our own optimiser moves the atoms and the cell, with the stress corrected for the finite cutoff.", "caveats": ["Spin–orbit coupling, which is left out, may narrow or close this gap. In our tests on 186 insulators with lead, pooled over methods from PBE and r²SCAN to hybrids and G₀W₀, it took 0.3 eV off the gap in the median, and up to 1.4."]}, "structure": {"cell": {"a": 7.743, "b": 5.803, "c": 8.004, "beta": 112.71}, "sites": [["Pb", "4e", 0.0888, 0.2458, 0.1155], ["Pb", "4e", 0.3847, 0.745, 0.8507], ["O", "4e", 0.0686, 0.0653, 0.36], ["O", "4e", 0.19, 0.5922, 0.5502], ["O", "4e", 0.369, 0.1299, 0.7639]], "relaxed_in": "BEEF-vdW", "starting_structure": "a calculated one from the Materials Project", "before_relaxation": {"space_group": "P2_1/c", "cell": {"a": 7.601, "b": 5.681, "c": 7.851, "beta": 112.93}, "sites": [["Pb", "4e", 0.0886, 0.2456, 0.1171], ["Pb", "4e", 0.3877, 0.7417, 0.8539], ["O", "4e", 0.0663, 0.0675, 0.3596], ["O", "4e", 0.1906, 0.5912, 0.5504], ["O", "4e", 0.3687, 0.1269, 0.7651]]}}, "values": {"volume_Å3_per_atom": 16.59, "density_g_per_cm3": 9.26, "formation_energy_eV_per_atom": -0.974, "band_gap_eV": 1.05, "least_direct_gap_eV": 1.13, "magnetic_order": "none"}, "notes_on_the_results": {"notes": ["Relaxed Pb₂O₃: space group P2_1/c, 20 atoms in the primitive cell, 16.59 Å³ per atom, 9.26 g/cm³", "Neighbours: Pb1 has 6 O at 2.16 to 2.28 Å [PbO₆ octahedron, angles 80 to 98°]. Pb2 has 4 O at 2.33 to 2.75 Å [PbO₄, with angles of 79 to 166°; 2 more O at 3.02 to 3.06 Å]. O1 has 3 Pb (2 at 2.27 and 1 at 2.28 Å). O2 has 4 Pb at 2.24 to 2.75 Å. O3 has 3 Pb (1 at 2.16, 1 at 2.33 and 1 at 2.51 Å). The shortest Pb–Pb distance is 3.39 Å.", "Formation energy: −0.974 eV per atom, from fcc Pb (space group Fm-3m) and O₂ molecules.", "Magnetism: no moments survive from a start with parallel spins.", "Band gap (BEEF-vdW): 1.05 eV, indirect, from a point near k = (0.07, 0.2, −0.07) to the zone-boundary point k = (0.5, 0, 0). The least direct gap is 1.13 eV, at the zone-boundary point k = (0.5, 0, 0). Spin–orbit coupling, which is left out, may narrow or close this gap. In our tests on 186 insulators with lead, pooled over methods from PBE and r²SCAN to hybrids and G₀W₀, it took 0.3 eV off the gap in the median, and up to 1.4. Here k is in the reciprocal axes of the conventional cell."]}, "run_times": {"this_calculation": ["VASP, BEEF-vdW single point, 2 runs (20 atoms): 94 s (24 k-points, spin-polarised, light settings) and 3.2 min (60 k-points) on 32 vCPUs.", "The learned potential PET-OMat, finite-difference Hessian to precondition DFT's relaxation (20 atoms): 12 s on 4 vCPUs (Intel Xeon).", "VASP, BEEF-vdW relaxation (20 atoms, 24 k-points, 4 steps): 6.3 min on 32 vCPUs (AMD EPYC).", "VASP, BEEF-vdW single point with band energies (20 atoms, 36 k-points, bands at 119 k-points): 8.4 min on 32 vCPUs (AMD EPYC).", "Together these used 10 vCPU-hours."]}}